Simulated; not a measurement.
{"step": "MoOBr4* → MoBr4* + O*", "face": "hexagonal MoSi₂(10-11)", "about": "Part of a network of reactions for the thermal atomic layer deposition of MoSi2 on itself. The slab was cut from the crystal at rev-vdW-DF2's lattice (a = 4.612, c = 6.600 Å), and is 6.8 Å thick, with its lowest 45% of atoms held and Si outermost. In rev-vdW-DF2 it had the lowest surface energy, by only 0.7%, of 24 endings of 6 low-index faces that aren't polar, each in its smallest cell, at chemical potentials midway between those of the film's equilibria with its two neighbouring solids. In rev-vdW-DF2's tests of this slab with Cl, CO and an adatom, a finer k-mesh than the energies' moved an energy of adsorption by up to 0.02 eV (1.5%), a wider cell (where the site was the same) by 0.02 eV (1.3%), and more held layers by 0.03 eV (2.0%), where the percentages are of those energies' mean size. The solid MoSi2 of a cycle's reactions is the usual form, against which this one's static energy is +0.028 eV an atom in rev-vdW-DF2. The film is taken to be this form of the crystal, though it may grow in another, or be amorphous.", "method": "Plane-wave PAW DFT in our DFT code. rev-vdW-DF2 made the structures and vibrations, from starts that learned potentials proposed, and r²SCAN+rVV10, optB88-vdW and RPBE are single points on those structures. optB88-vdW is close kin to rev-vdW-DF2, so their agreement shows little, and RPBE has no dispersion, so it binds large fragments too weakly. A star marks what is adsorbed. Each fragment is alone in its cell on a clean face, where a film that grows is crowded and rough. Energies are electronic, with no zero-point energy unless they say so. The slab is Mo18Si42, with its lowest 27 atoms held, in a cell of 1.07 nm² by 22.5 Å, with a dipole correction. Its k-mesh is 2×2 shifted for structures and 3×3 for energies, which are extrapolated from a Gaussian smearing of 0.2 eV. Each energy had a search for lower electronic states. rev-vdW-DF2's also tested for a magnet, and the other methods have spin only where it found one. Wavenumbers are with the slab held still, so by the reduced mass the stretch of a bond to one of its atoms is too low, by up to about half where that atom is much the lighter. Reactants and products are each at their lowest found, and apart, from runs that aren't among those timed here. For a metal complex that any cycle doses, a whole silane, H2, O2, O3 and N2O, that is only among the forms in which it lands from the gas. Free molecules and solids were relaxed in rev-vdW-DF2 too, in cells and meshes of their own, and each method has one cutoff for them and the slab. Atoms count as bonded within 1.22 times the sum of their covalent radii plus 0.1 Å, and hollows of different stacking aren't told apart.", "search": "The learned potential PET-MAD began 18 scans and 40 guesses with the bonds half made, and refined the lowest, which it also tried at 24 other places. Another learned potential climbed from 32 copies of the lowest tops. DFT tried 1 of the lowest paths, and a lower one may exist. Moves between sites and conformers are taken to be faster than the step. One calculator jumped between all these structures, which is the likely cause of any warning on its trajectory's energy.", "known_errors": ["Against 15 barriers of small molecules on Ru, Rh, Ir and NiAl, derived from measurements (three are those of functionals that match molecular beams, one of them RPBE), the mean absolute error was 0.41 eV (46% of the mean size) in rev-vdW-DF2, 0.50 (55%) in r²SCAN+rVV10, 0.35 (39%) in optB88-vdW and 0.16 (18%) in RPBE. On average rev-vdW-DF2 put the 7 from the gas 0.56 eV (77%) too low, the 5 splittings on the surface 0.29 eV (31%) too low and the 3 recombinations 0.28 eV (22%) too high. In rev-vdW-DF2, 29 differences between them of over 0.2 eV (0.87 on average) were 58% off, and 86% had the right sign. So rev-vdW-DF2 missed our pass mark (0.2 eV and 25%, with differences under 50% off and 85% right in sign). RPBE met it. Trends between faces are barely tested. No measured case had a halogen, a precursor or a large ligand, or was on Mo or a silicide.", "In all 26 whole reactions that were checked against tabulated enthalpies (of metal halides, carbonyls and RuO₄), all four methods put the way from the gaseous precursor to the film too far uphill, by a mean 1.6 to 1.9 eV a molecule (47% to 57% of the mean size). Their spread doesn't show this error, and how it's shared among the steps is unknown.", "A random 162 steps were searched again on PET-MAD alone, about three times as hard and from another seed. In rev-vdW-DF2 its top was over 0.1 eV lower (about 14% of a typical barrier) in 24, and that much higher in 11. Only 10 of the lower ones were converged saddles that lead to the products, and those were at most 0.5 eV lower.", "As a test of the program alone, VASP made r²SCAN+rVV10 single points on the same structures for 1099 steps of smaller fragments without spin. Its barriers differed from our DFT code's by a mean 0.004 eV (0.6% of their mean size), and by at most 0.03."], "outcome": "On the lowest proposed path DFT couldn't converge this step's saddle, so the barrier is only an estimate, which may be too high or too low. The top is no stationary point: DFT relaxed it with its reacting coordinates held where PET-MAD's path was highest, and with springs on any other bond within the adsorbate that was about to part. ", "reaction_energy_eV": {"rev-vdW-DF2": -0.62, "r²SCAN+rVV10": -0.61, "optB88-vdW": -0.53, "RPBE": -0.59, "range": "0.09 eV, 15% of their mean size (0.09 eV without RPBE)", "signs": "agree"}, "in_rev-vdW-DF2": {"apart": {"MoOBr4*": "Mo to 1 Mo and 3 Si; Br to 1 Si (×2); Br to 1 Mo and 1 Si; O to 2 Si", "MoBr4*": "Mo to 1 Mo and 3 Si; Br to 1 Mo; Br to 2 Si (×2)", "O*": "O to 2 Si"}, "at_the_top": {"bonds_to_the_slab_Å": {"Mo1–Si(s)": [2.48, 2.51, 2.54], "Mo1–Mo(s)": [3.06], "Br2–Mo(s)": [2.74], "Br2–Si(s)": [2.81], "Br3–Si(s)": [2.42], "Br4–Si(s)": [2.49], "O6–Si(s)": [1.7, 1.8]}, "own_bonds_Å": {"Mo1–Br2": 2.63, "Mo1–Br3": 2.9, "Mo1–Br4": 2.81, "Mo1–Br5": 2.5}, "bader_charge_e": -2.43, "bader_charges_e": {"Mo1": 0.87, "Br2": -0.4, "Br3": -0.46, "Br4": -0.45, "Br5": -0.42, "O6": -1.57}, "work_function_eV": {"clean": 5.07, "with_it": 5.45}, "d_band_centre_of_the_bonded_atoms_when_clean_eV": -0.1, "largest_move_of_a_slab_atom_Å": 0.32, "wavenumbers_cm-1": "16 46 50 65 66 83 97 102 121 133 138 148 168 199 227 268 426 571", "structure_Å": "Mo1 0.00 0.00 1.18; Br2 2.04 -1.62 1.55; Br3 -2.32 -1.37 2.25; Br4 -1.85 2.07 1.65; Br5 0.42 0.55 3.57; O6 1.71 2.06 1.06; Mo(s) 1.95 -0.78 -1.06; Si(s) 0.04 0.96 -1.14; Si(s) -2.15 -0.47 0.02; Si(s) -0.20 -2.22 -0.04; Si(s) -3.04 2.05 -0.53; Si(s) 1.16 3.16 -0.11; Si(s) 3.03 1.37 0.04"}}, "notes": ["Past the top further bonds part, to give MoBr3* + Br* + O*, so the path doesn't end at the equation's products, and any backward rate follows only from detailed balance.", "No barrier was sought between the gas and its adsorbed state."], "doubts": ["Some of these results are doubtful; see the notes after them."], "notes_on_the_results": {"doubts": ["MoOBr4* moves an atom of the slab by 0.96 Å, so it doesn't simply lie on the face as that was cut.", "MoBr4* moves an atom of the slab by 1.02 Å, so it doesn't simply lie on the face as that was cut."]}, "run_times": ["a search for a fragment's poses with the learned potential PET-MAD (66 atoms): 650 s on 16 vCPUs (AMD EPYC).", "a search for a step's saddles with the learned potential PET-MAD (66 atoms): 937 s on 16 vCPUs (AMD EPYC).", "rev-vdW-DF2 search for a saddle and its ends in our DFT code, with the learned potential PET-MAD choosing the steps, 2 runs (66 atoms): 395 to 665 s each on 16 vCPUs (AMD EPYC).", "rev-vdW-DF2 relaxation of a slab in our DFT code (60 atoms): 35 s on 16 vCPUs (Intel Xeon).", "rev-vdW-DF2 single point on a slab in our DFT code, with a search for lower electronic states, 3 runs (60 to 66 atoms): 17 to 202 s each on 16 vCPUs (AMD EPYC).", "r²SCAN+rVV10 single point on a slab in our DFT code, with a search for lower electronic states, 2 runs (60 to 66 atoms): 61 to 308 s each on 16 vCPUs (AMD EPYC, Intel Xeon).", "optB88-vdW single point on a slab in our DFT code, with a search for lower electronic states, 2 runs (60 to 66 atoms): 101 s each on 16 vCPUs (Intel Xeon).", "RPBE single point on a slab in our DFT code, with a search for lower electronic states, 2 runs (60 to 66 atoms): 34 to 40 s each on 16 vCPUs (Intel Xeon).", "searches for saddles and their ends with a learned potential, and not DFT (66 atoms): 28 s on one shared H100.", "rev-vdW-DF2 force constants of an adsorbate by finite differences in our DFT code (66 atoms): 445 s on 16 vCPUs (AMD EPYC)."]}